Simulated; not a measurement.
{"series": "CO2* → CO* + O* on Ir(111)", "what_changes": "the layer that covers the face", "about": "These values are gathered from the members' own records, and the series may have further members that aren't given here. A pair of members is compared in the methods that have both. The methods disagree on it if two put it in opposite orders, each by more than any stated margin, and it's otherwise too close to tell if one is within that margin. Signs are counted likewise. A percentage is null where the mean size is within the margin. Agreement between methods doesn't show that they're right.", "quantities": [{"quantity": "the top above the free molecule, in eV", "methods_and_checks": ["Plane-wave PAW DFT. rev-vdW-DF2 made the structures and vibrations, from starts that learned potentials proposed, and r²SCAN+rVV10, optB88-vdW and RPBE are single points on those structures. optB88-vdW is close kin to rev-vdW-DF2, so their agreement shows little. RPBE has no dispersion, so it binds large fragments too weakly, to the slab and to each other. A star marks what is adsorbed. Energies are electronic, with no zero-point energy unless they say so. PET-MAD ran with D3 dispersion. A covered cell keeps its whole layer, and no barrier to getting through that is counted. Against 15 barriers of small molecules on Ru, Rh, Ir and NiAl, derived from measurements (three are those of functionals that match molecular beams, one of them RPBE), the mean absolute error was 0.41 eV (46% of the mean size) in rev-vdW-DF2, 0.50 (55%) in r²SCAN+rVV10, 0.35 (39%) in optB88-vdW and 0.16 (18%) in RPBE. On average rev-vdW-DF2 put the 7 from the gas 0.56 eV (77%) too low, the 5 splittings on the surface 0.29 eV (31%) too low and the 3 recombinations 0.28 eV (22%) too high. In rev-vdW-DF2, 29 differences between them of over 0.2 eV (0.87 on average) were 58% off, and 86% had the right sign. So rev-vdW-DF2 missed our pass mark (0.2 eV and 25%, with differences under 50% off and 85% right in sign). RPBE met it. Trends between faces are barely tested. No measured case had a halogen, a precursor or a large ligand, or was on Mo or a silicide. That check is of clean faces. Among spectators only two values were checked, water's binding among O on Ru and CO's barrier to burning among O on Rh (with 0.44 of a layer, against the measured 0.5), and the mean absolute error was 0.18 eV (20% of the mean size) in rev-vdW-DF2, 0.33 (37%) in r²SCAN+rVV10, 0.18 (21%) in optB88-vdW and 0.27 (30%) in RPBE. These are too few for a pass."], "members": [{"member": "none", "rev-vdW-DF2": 0.32, "r²SCAN+rVV10": 0.16, "optB88-vdW": 0.32, "RPBE": 1.09}, {"member": "C*, 4 in the cell, or 3.9 a nm²", "note": "Its own record lists doubts.", "rev-vdW-DF2": 0.78, "r²SCAN+rVV10": 0.64, "optB88-vdW": 0.78, "RPBE": 1.61}, {"member": "CH*, 4 in the cell, or 3.9 a nm²", "rev-vdW-DF2": 0.56, "r²SCAN+rVV10": 0.42, "optB88-vdW": 0.54, "RPBE": 1.39}, {"member": "CO*, 4 in the cell, or 3.9 a nm²", "rev-vdW-DF2": 0.57, "r²SCAN+rVV10": 0.39, "optB88-vdW": 0.58, "RPBE": 1.51}, {"member": "CO*, 6 in the cell, or 5.8 a nm²", "rev-vdW-DF2": 0.52, "r²SCAN+rVV10": 0.35, "optB88-vdW": 0.51, "RPBE": 1.5}, {"member": "O*, 6 in the cell, or 5.8 a nm²", "note": "Its own record lists doubts.", "rev-vdW-DF2": 0.65, "r²SCAN+rVV10": 0.51, "optB88-vdW": 0.67, "RPBE": 1.51}, {"member": "CO*, 8 in the cell, or 7.8 a nm²", "note": "Its own record lists doubts. ", "rev-vdW-DF2": 0.81, "r²SCAN+rVV10": 0.61, "optB88-vdW": 0.81, "RPBE": 2.01}, {"member": "O*, 10 in the cell, or 9.7 a nm²", "note": "Its own record lists doubts. ", "rev-vdW-DF2": 1.64, "r²SCAN+rVV10": 1.47, "optB88-vdW": 1.69, "RPBE": 2.57}], "agreement": {"margin": 0.05, "all methods but RPBE": {"on_each_member's_sign": {"agree": 8, "disagree": 0}, "on_each_pair's_order": {"agree": 24, "disagree": 0, "too_close_to_tell": 4}}, "all methods": {"on_each_member's_sign": {"agree": 8, "disagree": 0}, "on_each_pair's_order": {"agree": 22, "disagree": 1, "too_close_to_tell": 5}}, "r²SCAN+rVV10 against rev-vdW-DF2": {"on_each_member's_sign": {"agree": 8, "disagree": 0}, "on_each_pair's_order": {"agree": 24, "disagree": 0, "too_close_to_tell": 4}, "mean_difference": -0.163, "mean_absolute_difference_as_percent_of_the_mean_size": 22.2, "mean_absolute_difference_in_changes_between_members_as_percent_of_their_mean_size": 6.3}, "optB88-vdW against rev-vdW-DF2": {"on_each_member's_sign": {"agree": 8, "disagree": 0}, "on_each_pair's_order": {"agree": 24, "disagree": 0, "too_close_to_tell": 4}, "mean_difference": 0.00625, "mean_absolute_difference_as_percent_of_the_mean_size": 1.9, "mean_absolute_difference_in_changes_between_members_as_percent_of_their_mean_size": 5.9}, "RPBE against rev-vdW-DF2": {"on_each_member's_sign": {"agree": 8, "disagree": 0}, "on_each_pair's_order": {"agree": 22, "disagree": 0, "too_close_to_tell": 6}, "mean_difference": 0.917, "mean_absolute_difference_as_percent_of_the_mean_size": 125.5, "mean_absolute_difference_in_changes_between_members_as_percent_of_their_mean_size": 36.4}}}]}